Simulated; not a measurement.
{"title": "Dissociative adsorption, on bare Nb(110): AlMe₃ monomer dissociates at its bond to Me", "sort": "dissociative adsorption", "process": "Steps of this sort occur in chemical vapour and atomic layer deposition. These molecules and this surface are one of many combinations that were calculated for comparison, and need not be a working process.", "equation": "AlMe₃ → AlMe₂* + Me*", "notation": "A star marks what is bound to the surface. Me is methyl. AlMe₃ arrives as a monomer. Such compounds can form dimers or chains, and the energies leave out what it takes to part those.", "surface": "bare Nb(110)", "molecules": ["AlMe₃, trimethylaluminium (TMA)"], "series": [{"series": "on several surfaces: AlMe₃ monomer dissociates at its bond to Me", "what_changes": "the surface", "here": "bare Nb(110)"}], "method": {"slab": "The slab was cut from the bulk crystal, with 4 atomic layers. The lowest 2 are held at the bulk's places. The cell has r²SCAN+rVV10's own lattice constants. For this record DFT relaxed all but the 32 held atoms of the slab's 64 (Nb₆₄), in a periodic cell of 11.41 by 11.41 Å at 109° (1.23 nm²) that is 25 Å high.", "dft": "Plane-wave PAW DFT in our DFT code, with a cutoff of 510 eV (around which the plane waves fade out), a 3×3 mesh of k-points centred on Γ, Gaussian smearing of 0.2 eV and a dipole correction. Each gas is one molecule in a box, at the same cutoff. Structures were converged on r²SCAN+rVV10's own forces, to 0.03 eV/Å unless a doubt says otherwise, by our optimiser, in which a learned potential only chooses the next point. Each energy is then a single point with a search for lower electronic states, magnetic ones included. The values in rev-vdW-DF2 and RPBE are such single points on r²SCAN+rVV10's structures, and not those methods' own minima or saddles. RPBE has no dispersion term, so can put a state that dispersion binds, as it does a large adsorbed molecule, far too high.", "search": "Paths were searched with the potential PET-MAD (PET-MAD-S 1.6, learned from r²SCAN without spin), with D3(BJ) added. From 6 choices of reacting atoms it relaxed 216 poses with the bonds half made, tried to climb from 35 of them to saddles, and drove the bonds from 20 other starts, and found 19 paths, repeats included. The choices were of these sorts: over one Nb atom; with the molecule's Al brought to a Nb atom bonded to ten Nb, and its C to a Nb atom bonded to ten Nb. A second learned potential made 139 further searches for saddles and relaxed 200 poses of the adsorbed gas. The path that is given began as the second potential's proposal. 5 of the lowest paths were then tried in DFT. The record gives one that runs downhill from the gas if there is one, and otherwise the lowest, preferring those without side reactions. Each saddle has a negative curvature in DFT, and was followed down on both sides. A lower path, or another reaction altogether, may exist. Any barrier between the gas and the path's start wasn't searched for in DFT.", "zero_point_terms": "They are harmonic, from the vibrations of 15 atoms at and around the reacting bonds, with all the others held. Each is for r²SCAN+rVV10's own states, and needn't suit a method whose value is between others.", "warnings": "The optimiser's points go through the program's interface for dynamics, which can warn of a trajectory's energy whenever the search jumps to an unrelated structure. A real change of electronic state at a given structure shows against its single point, and is then listed as a doubt."}, "known_errors": ["This sort of step missed our check against measurements. Against 10 barriers from the gas to the dissociation of H₂, CH₄ and NH₃ on elemental metals, derived from experiments, r²SCAN+rVV10 was off by 0.34 eV on average (55% of their mean size), and too low in 9. Of 24 differences over 0.3 eV between those cases, r²SCAN+rVV10 had the right sign in 24, and was off by 0.26 eV (35%) on average. Most of the references are for a rigid face, where ours relaxes. That of H₂ on Ru is on the way in from the gas, where ours is a later saddle. No precursor was checked.", "In 97 random steps of this kind, searched with one potential, a second search with twice the tries found a path more than 0.1 eV lower, or one with no barrier, in 16, where barriers averaged 0.9 eV. Three slower ones hadn't ended, and neither search can find a mechanism that wasn't among its routes.", "On our structures, mostly of non-metals, VASP's single points repeated 133 of r²SCAN+rVV10's barriers to 0.008 eV on average (1% of their mean size), and 159 reaction energies to 0.012 eV (1%). A finer k-mesh moved such values by under 0.01 eV on average (under 1%), and by 0.17 eV at most.", "Energies are electronic ones, extrapolated to no smearing, with no zero-point, thermal or entropy terms and no spin–orbit coupling. They hold for this slab and coverage, and the slab's size wasn't varied for this case."], "reacting_bonds": {"site_and_mechanism": "with the molecule's Al brought to a Nb atom bonded to ten Nb, and its C to a Nb atom bonded to ten Nb", "bonds_to_break": ["Al65–C66"], "pairs_that_the_search_drew_together": ["Al65–Nb52", "C66–Nb63"]}, "outcome": "One saddle was found on the path.", "values": [{"quantity": "barrier", "definition": "The energy of the saddle less that of the path's start.", "eV": {"r²SCAN+rVV10": 0.1, "rev-vdW-DF2": 0.07, "RPBE": 0.08}, "agreement": "The slab's 2 methods with dispersion span 0.03 eV.", "zero_point_term_to_add_eV": {"r²SCAN+rVV10": -0.02}}, {"quantity": "saddle's energy from the gas", "definition": "The energy of the saddle less that of the reactants apart. It's negative where the saddle lies below the gas's level.", "eV": {"r²SCAN+rVV10": -2.34, "rev-vdW-DF2": -1.84, "RPBE": -0.48}, "agreement": "The slab's 2 methods with dispersion agree on the sign, and span 0.50 eV, or 21% of r²SCAN+rVV10's value. RPBE, without dispersion, has the same sign as r²SCAN+rVV10.", "zero_point_term_to_add_eV": {"r²SCAN+rVV10": -0.16}}, {"quantity": "reverse barrier", "definition": "The energy of the saddle less that of the path's end.", "eV": {"r²SCAN+rVV10": 0.47, "rev-vdW-DF2": 0.5, "RPBE": 0.55}, "agreement": "The slab's 2 methods with dispersion span 0.03 eV, or 6% of r²SCAN+rVV10's value.", "zero_point_term_to_add_eV": {"r²SCAN+rVV10": -0.06}}, {"quantity": "adsorption energy", "definition": "The energy of the path's start less that of the reactants apart. It's negative where the gas binds, before it reacts. Only places near the reacting sites were searched.", "eV": {"r²SCAN+rVV10": -2.44, "rev-vdW-DF2": -1.91, "RPBE": -0.56}, "agreement": "The slab's 2 methods with dispersion agree on the sign, and span 0.53 eV, or 22% of r²SCAN+rVV10's value. RPBE, without dispersion, has the same sign as r²SCAN+rVV10.", "zero_point_term_to_add_eV": {"r²SCAN+rVV10": -0.13}}, {"quantity": "reaction energy", "definition": "The energy of the path's end less that of the reactants apart. It's negative where the step releases energy. The product is the minimum in which this path ends, and may not be the lowest.", "eV": {"r²SCAN+rVV10": -2.81, "rev-vdW-DF2": -2.34, "RPBE": -1.03}, "agreement": "The slab's 2 methods with dispersion agree on the sign, and span 0.47 eV, or 17% of r²SCAN+rVV10's value. RPBE, without dispersion, has the same sign as r²SCAN+rVV10.", "zero_point_term_to_add_eV": {"r²SCAN+rVV10": -0.09}}], "rate_constants": {"about": "log₁₀ of rates in s⁻¹ over one saddle at one site, by harmonic transition-state theory. Each takes its method's energies, and r²SCAN+rVV10's quantum vibrations of the atoms that the zero-point terms cover, with those under 50 cm⁻¹ raised to that. The spread is that of the methods with dispersion. It isn't the whole error, since tunnelling, other paths, anharmonic motion and the other atoms' entropy are left out. None is given where a barrier is too low for the theory, or from a molecule that the method binds by under 3kT. They haven't been checked against measurements, and aren't rates of growth or etching.", "tables": [{"of": "Backwards from the path's end over the saddle.", "rates": [{"celsius": 100, "log10_per_second": {"r²SCAN+rVV10": 7.1, "rev-vdW-DF2": 6.7, "RPBE": 6.0}, "spread_in_decades": 0.4}, {"celsius": 200, "log10_per_second": {"r²SCAN+rVV10": 8.3, "rev-vdW-DF2": 8.0, "RPBE": 7.4}, "spread_in_decades": 0.3}, {"celsius": 300, "log10_per_second": {"r²SCAN+rVV10": 9.1, "rev-vdW-DF2": 8.9, "RPBE": 8.4}, "spread_in_decades": 0.2}, {"celsius": 400, "log10_per_second": {"r²SCAN+rVV10": 9.7, "rev-vdW-DF2": 9.5, "RPBE": 9.0}, "spread_in_decades": 0.2}]}]}, "notes": ["A separate search over sites and conformers found no product of this equation alone that lies more than 0.05 eV below this path's."], "states": {"about": "All of these are r²SCAN+rVV10's, unless a key names another method. An atom's number is its place in the cell, and a bonded neighbour is any atom within about 1.3 times the sum of the covalent radii, which at a saddle can be a mere contact. Energies count from the surface before the step, with any arriving gas far away. An imaginary wavenumber is from DFT's curvature along a direction that the optimiser's model gave, so its size is a lower limit. Where a molecule has no bound empty level, its LUMO is a state of its box. A d band's centre is taken from 10 eV below the Fermi level to 5 eV above. The dipole is the whole cell's, and is positive where its positive end is on top.", "in_order": [{"state": "the surface before the step", "is": "a minimum", "bonded_neighbours_Å": {"Nb52": "10 Nb at 2.78 to 3.29", "Nb63": "10 Nb at 2.78 to 3.29"}, "bader_charges_e": {"Nb52": -0.11, "Nb63": -0.11}, "work_function_eV": 4.67, "d_band_centres_from_the_fermi_level_eV": {"Nb52": 0.74, "Nb63": 0.74}, "dipole_e_Å": 0.04}, {"state": "the arriving gas", "is": "a molecule of AlC₃H₉", "lengths_Å": {"Al65–C66": 1.95}, "bonded_neighbours_Å": {"Al65": "C66 1.95, C70 1.95, C74 1.95", "C66": "H69 1.09, H68 1.09, H67 1.10, Al65 1.95"}, "bader_charges_e": {"Al65": 2.35, "C66": -0.75}, "homo_lumo_gap_eV": {"r²SCAN+rVV10": 5.74}}, {"state": "the path's start", "is": "a minimum", "energy_eV": -2.44, "lengths_Å": {"Al65–C66": 2.22, "Al65–Nb52": 2.75, "C66–Nb63": 2.41}, "bonded_neighbours_Å": {"Nb52": "H77 2.17, C74 2.41, 10 Nb at 2.70 to 3.45, Al65 2.75", "Nb63": "H69 2.17, C66 2.41, 10 Nb at 2.71 to 3.45, Al65 2.75", "Al65": "C70 1.96, C74 2.22, C66 2.22, Nb63 2.75, Nb52 2.75, Nb51 3.09, Nb64 3.13", "C66": "H67 1.10, H69 1.16, H68 1.20, Al65 2.22, Nb63 2.41, Nb51 2.42, Nb62 2.62"}, "bader_charges_e": {"Nb52": 0.14, "Nb63": 0.14, "Al65": 1.51, "C66": -0.94, "sum over the atoms from the gas": -1.28}, "work_function_eV": 4.2, "dipole_e_Å": 0.35, "other_bonds_since_the_reactants": "Nb51–Al65, Nb51–C66, Nb51–H68, Nb51–C74, Nb51–H76, Nb52–C74, Nb52–H77, Nb56–C74 and 8 more formed"}, {"state": "the saddle", "is": "a saddle", "energy_eV": -2.34, "lengths_Å": {"Al65–C66": 2.65, "Al65–Nb52": 2.67, "C66–Nb63": 2.49}, "imaginary_wavenumber_per_cm": 214, "bonded_neighbours_Å": {"Nb52": "H77 2.19, C74 2.38, Al65 2.67, 10 Nb at 2.73 to 3.45", "Nb63": "H69 2.25, C66 2.49, 10 Nb at 2.76 to 3.45, Al65 2.78", "Al65": "C70 1.96, C74 2.28, Nb52 2.67, Nb63 2.78, Nb64 3.00, Nb51 3.20", "C66": "H67 1.10, H69 1.15, H68 1.16, Nb51 2.34, Nb63 2.49, Nb62 2.50"}, "bader_charges_e": {"Nb52": 0.13, "Nb63": 0.12, "Al65": 1.25, "C66": -0.74, "sum over the atoms from the gas": -1.32}, "work_function_eV": 4.16, "dipole_e_Å": 0.38, "other_bonds_since_the_reactants": "Nb51–Al65, Nb51–C66, Nb51–C74, Nb51–H76, Nb52–C74, Nb52–H77, Nb56–C74, Nb56–H76 and 6 more formed"}, {"state": "the path's end", "is": "a minimum", "energy_eV": -2.81, "lengths_Å": {"Al65–C66": 3.81, "Al65–Nb52": 2.7, "C66–Nb63": 3.76}, "bonded_neighbours_Å": {"Nb52": "H77 2.13, C74 2.39, Al65 2.70, 10 Nb at 2.72 to 3.46", "Nb63": "10 Nb at 2.73 to 3.46, Al65 2.76", "Al65": "C70 1.96, C74 2.27, Nb52 2.70, Nb63 2.76, Nb64 3.03, Nb51 3.08", "C66": "H69 1.11, H68 1.11, H67 1.11, Nb50 2.37, Nb62 2.45, Nb51 2.52"}, "bader_charges_e": {"Nb52": 0.11, "Nb63": -0.13, "Al65": 1.14, "C66": -0.62, "sum over the atoms from the gas": -1.31}, "work_function_eV": 4.23, "dipole_e_Å": 0.33, "other_bonds_since_the_reactants": "Nb50–C66, Nb51–Al65, Nb51–C66, Nb51–C74, Nb51–H76, Nb52–C74, Nb52–H77, Nb56–C74 and 5 more formed"}]}, "structures": {"about": "Positions in Å of the reacting groups and the atoms that hold them, with the vacuum along +z. The slab is periodic in its plane, so two bonded atoms may be printed a cell apart. The minima and saddles are r²SCAN+rVV10's.", "the path's start": "Nb50 6.76 -2.75 12.88; Nb51 5.69 0.01 13.07; Nb52 4.69 2.83 12.93; Nb56 7.64 2.65 12.93; Nb62 3.85 -2.71 12.93; Nb63 2.70 0.02 12.93; Nb64 1.87 2.71 12.96; Al65 3.76 1.37 15.06; C66 4.09 -0.79 14.71; H67 4.18 -0.89 15.80; H68 5.00 -1.50 14.39; H69 3.10 -1.37 14.54; C70 3.51 1.56 17.00; H71 2.51 1.22 17.29; H72 3.58 2.62 17.29; H73 4.24 1.01 17.59; C74 5.91 1.78 14.71; H75 6.03 1.74 15.80; H76 6.88 1.16 14.40; H77 6.13 2.91 14.54", "the saddle": "Nb50 6.75 -2.78 12.89; Nb51 5.66 0.05 13.05; Nb52 4.71 2.84 12.92; Nb56 7.65 2.67 12.94; Nb62 3.80 -2.73 12.95; Nb63 2.77 -0.02 12.93; Nb64 1.85 2.72 12.94; Al65 3.67 1.58 15.03; C66 4.29 -0.97 14.66; H67 4.48 -0.78 15.72; H68 4.94 -1.93 14.54; H69 3.21 -1.35 14.69; C70 3.47 1.41 16.98; H71 2.62 0.75 17.22; H72 3.25 2.39 17.41; H73 4.35 1.02 17.49; C74 5.91 1.80 14.69; H75 6.01 1.70 15.77; H76 6.89 1.16 14.36; H77 6.16 2.92 14.56", "the path's end": "Nb50 6.73 -2.75 12.93; Nb51 5.60 -0.02 13.10; Nb52 4.69 2.84 12.93; Nb56 7.62 2.65 12.93; Nb62 3.84 -2.68 12.99; Nb63 2.77 -0.04 12.84; Nb64 1.84 2.72 12.94; Al65 3.65 1.44 15.00; C66 5.41 -1.93 14.73; H67 5.50 -0.93 15.20; H68 6.23 -2.53 15.17; H69 4.49 -2.34 15.21; C70 3.51 1.22 16.94; H71 2.46 1.20 17.25; H72 3.99 2.04 17.48; H73 3.96 0.28 17.28; C74 5.88 1.74 14.68; H75 6.00 1.68 15.77; H76 6.87 1.12 14.35; H77 6.11 2.88 14.52"}, "run_times": ["search for the step's paths with the learned potential PET-MAD and D3(BJ) (77 atoms): 2,875 s on 16 vCPUs (AMD EPYC).", "first guesses at the step's saddles with the learned potential PET-MAD and D3(BJ) (77 atoms): 228 s on 16 vCPUs (Intel Xeon).", "searches for saddles and their ends with a learned potential, and not DFT, 3 runs (77 atoms): 10 to 137 s each on one shared H100.", "turning groups about their bonds, with no energies: 2 s on 4 vCPUs (AMD EPYC).", "relaxations with a learned potential, and not DFT, 2 runs (77 atoms): 27 to 73 s each on one shared H100.", "checks of the proposed structures with the learned potential PET-MAD and D3(BJ), 2 runs (77 atoms): 15 to 79 s each on 8 vCPUs (AMD EPYC, Intel Xeon).", "r²SCAN+rVV10 relaxation in our DFT code, with the learned potential PET-MAD choosing the steps, 9 runs (64 to 77 atoms): 214 to 623 s each on 16 vCPUs (AMD EPYC, Intel Xeon).", "r²SCAN+rVV10 single point in our DFT code, with a search for lower electronic states, 12 runs (64 to 77 atoms): 761 to 1,523 s each on 16 vCPUs (AMD EPYC, AMD EPYC 9755, Intel Xeon, Intel Xeon 6975P-C).", "r²SCAN+rVV10 relaxation of a molecule in our DFT code, with the learned potential PET-MAD choosing the steps (13 atoms): 20 s on 8 vCPUs (AMD EPYC).", "r²SCAN+rVV10 single point of a molecule in our DFT code, with a search for lower electronic states (13 atoms): 33 s on 8 vCPUs (AMD EPYC).", "r²SCAN+rVV10 search for saddles and their ends in our DFT code, with the learned potential PET-MAD choosing the steps (77 atoms): 9,577 s on 16 vCPUs (AMD EPYC).", "search for the lowest product with the learned potential PET-MAD and D3(BJ) (77 atoms): 272 s on 16 vCPUs (AMD EPYC).", "rev-vdW-DF2 single point of a molecule in our DFT code, with a search for lower electronic states (13 atoms): 16 s on 8 vCPUs (AMD EPYC).", "RPBE single point of a molecule in our DFT code, with a search for lower electronic states (13 atoms): 9 s on 8 vCPUs (AMD EPYC).", "rev-vdW-DF2 single point in our DFT code, with a search for lower electronic states (64 atoms): 586 s on 16 vCPUs (Intel Xeon).", "RPBE single point in our DFT code, with a search for lower electronic states (64 atoms): 292 s on 16 vCPUs (AMD EPYC).", "rev-vdW-DF2 single points on 3 structures in our DFT code, with a search for lower electronic states (77 atoms): 1,835 s on 16 vCPUs (Intel Xeon).", "RPBE single points on 3 structures in our DFT code, with a search for lower electronic states (77 atoms): 1,291 s on 16 vCPUs (Intel Xeon).", "r²SCAN+rVV10 force constants by finite differences in our DFT code, 4 runs (64 to 77 atoms): 631 to 5,664 s each on 16 vCPUs (AMD EPYC, Intel Xeon, Intel Xeon 6975P-C).", "r²SCAN+rVV10 force constants by finite differences in our DFT code (13 atoms): 259 s on 8 vCPUs (AMD EPYC)."]}